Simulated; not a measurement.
{"formula": "Cu2SnS3", "space_group": "Cc", "property": "the optical frequencies, with the atoms that move in each", "method": {"name": "lattice dynamics at Γ, starting from the crystal as relaxed in PBE+D3", "program": "our DFT code", "run_in": "PBE+D3", "as_run": ["Our DFT code calculated the vibrations at Γ by perturbation theory in PBE+D3, for the relaxed crystal."], "in_general": "The harmonic frequencies at the zone centre of the primitive cell are calculated in the ground state's own method and magnetic order, for a metal or an insulator. They leave out the longitudinal shift, anharmonicity and the rest of the zone, so they can't show that a crystal is stable. Against 15 or more crystals' measurements, r²SCAN's and HSE06's highest frequency was typically 2 or 3% off, more if soft. Our DFT code gives the force constants, or VASP the forces on displaced atoms, from which our own scripts take them. The scripts impose the crystal's symmetry and the acoustic sum rule, and find the modes."}, "notes": ["Our DFT code calculated the vibrations at Γ by perturbation theory in PBE+D3, for the relaxed crystal."], "structure": {"cell": {"a": 6.614, "b": 11.457, "c": 6.64, "beta": 109.71}, "sites": [["Cu", "4a", 0, 0.0811, 0], ["Cu", "4a", 0.0095, 0.2486, 0.4994], ["Sn", "4a", 0.0209, 0.4069, 0.0177], ["S", "4a", 0.3691, 0.0918, 0.1154], ["S", "4a", 0.3747, 0.2628, 0.6363], ["S", "4a", 0.4097, 0.4151, 0.1366]], "relaxed_in": "PBE+D3", "starting_structure": "a measured one from the Crystallography Open Database"}, "values": {"lowest_optical_vibration_at_Γ_in_cm⁻¹": 53, "highest_vibration_at_Γ_without_the_longitudinal_shift_in_cm⁻¹": 349}, "notes_on_the_results": {"notes": ["Optical vibrations at Γ in cm⁻¹, each with the element that has the largest share of its kinetic energy: 53 (46% Cu), 56 (47% Cu), 62 (73% Cu), 70 (58% Cu), 73 (46% Cu), 78 (59% Cu), 86 (59% Cu), 88 (58% Cu), 91 (53% Cu), 92 (52% Cu), 138 (76% Cu), 138 (52% Cu), 150 (83% Cu), 153 (83% Cu), 153 (92% Cu), 241 (77% S), 243 (78% S), 247 (73% S), 257 (77% S), 261 (80% S), 272 (95% S), 279 (87% S), 282 (87% S), 285 (94% S), 288 (93% S), 289 (82% S), 293 (88% S), 297 (87% S), 311 (97% S), 327 (86% S), 330 (87% S), 344 (81% S), 349 (82% S).", "Each element's frequency in cm⁻¹, if one of its atoms moved in every primitive cell, all in step, with the other atoms held, as a root mean square over sites and directions: Cu 137, Sn 158 and S 270. The root mean square of all the frequencies at Γ, with the three acoustic ones as zero, is 216 cm⁻¹."]}, "run_times": {"this_calculation": ["Our DFT code, PBE+D3 DFPT Γ-point phonons with their ground state (12 atoms, 448 k-points): 11 min on 16 vCPUs (AMD EPYC)."]}}